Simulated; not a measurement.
{"formula": "PaOBr3", "space_group": "C2/m", "property": "effective masses", "method": {"name": "r²SCAN+rVV10 without spin–orbit coupling or phonons, as the bare bands' conductivity masses, averaged over each edge's carriers at 300 K", "program": "The DFT code and BoltzTraP2 26.3.1"}, "notes": ["A carrier's mass is the harmonic mean over directions.", "The distance to the next band is the least at one k-point, among the states within 0.1 eV of the edge.", "Values are capped at 50 mₑ. A heavier mass is only rough, and the interpolation's noise can make it far too light.", "In reality an actinide's 5f bands are much changed by spin–orbit coupling and by correlation, which are left out, so the figures for any edge that is made of them are only a rough guide.", "Coordinates of k are in the reciprocal axes of the conventional cell.", "The remaining notes are on the crystal's structure and ground state.", "Few compounds of Pa have been made, so a missing competing phase is likelier than usual.", "Where empty 5f levels set the gap, that in r²SCAN+rVV10 can be far narrower than a hybrid functional's, and we haven't tested it against measurement.", "With spin–orbit coupling a gap in r²SCAN+rVV10 is usually too narrow, so it needn't be nearer the real one than the gap without."], "caution": "Some of these results are doubtful; see the notes after them.", "structure": {"cell": {"a": 16.901, "b": 3.992, "c": 9.716, "beta": 118.69}, "sites": [["Pa", "4i", 0.2123, 0, 0.3144], ["O", "4i", 0.2704, 0, 0.585], ["Br", "4i", 0.0403, 0, 0.2492], ["Br", "4i", 0.3796, 0, 0.356], ["Br", "4i", 0.3332, 0, 0.935]], "relaxed_in": "r²SCAN+rVV10", "starting_structure": "a measured one from the Crystallography Open Database"}, "values": {"electron_mass_mₑ": 26, "electron_masses_by_direction_mₑ": {"along b": 9.0, "at 6° from c": "over 50", "at 6° from the normal to the bc plane": "over 50"}, "electron_density_of_states_mass_mₑ": 29, "effective_density_of_conduction_states_at_300_K_per_cm3": 4e+21, "conduction_bottom_at": "zone-boundary point k = (1, 0, 0)", "distance_to_the_next_conduction_band_eV": 0.0, "hole_mass_mₑ": 2.1, "hole_masses_by_direction_mₑ": {"along b": 1.3, "at 12° from the normal to the bc plane": 2.3, "at 12° from c": 5.2}, "hole_density_of_states_mass_mₑ": 3.4, "effective_density_of_valence_states_at_300_K_per_cm3": 1.6e+20, "valence_top_at": "zone-boundary point k = (1, 0, −0.5)", "distance_to_the_next_valence_band_eV": 0.0}, "ground_state": {"method": "r²SCAN+rVV10", "program": "dft", "energy_above_hull_meV_per_atom": 0, "magnetic_order": "none"}, "notes_on_the_results": {"notes": ["The conduction band comes within 0.02 eV of its bottom at the zone-boundary point k = (1, 0, −0.5) too.", "Electrons, whose edge lies at the zone-boundary point k = (1, 0, 0): 9.00 mₑ along b, 480 at 6° from c and 2800 at 6° from the normal to the bc plane, with a harmonic mean of 26.4. Their band comes within 0.02 eV of that edge at the zone-boundary point k = (1, 0, −0.5), where the gap counts as direct. Their density-of-states mass, with all bands and valleys, is 29.5 mₑ. Two bands meet at the edge.", "The remaining notes are on the crystal's structure and ground state.", "The crystal's relaxation moved far from the starting structure."], "on_the_method": {"known_error": "We have no test on bands as narrow as its electrons', whose masses depend strongly on the functional, and whose real carriers often hop as small polarons."}}, "run_times": {"this_property": ["r²SCAN+rVV10 single point with band energies, 5 runs (10 atoms, 36 k-points): from 11 s (bands at 64 k-points) to 25 s (bands at 320 k-points) on 16 vCPUs (AMD EPYC), summing to 1.7 min.", "r²SCAN+rVV10 single point with band energies (10 atoms, 36 k-points, bands at 1 k-point): 30 s on 4 vCPUs (AMD EPYC).", "BoltzTraP2, band interpolation and Boltzmann transport (10 atoms, 13 bands, 575 irreducible k-points): 10 s on 4 vCPUs (Intel Xeon).", "Together these used 30 vCPU-minutes."]}}